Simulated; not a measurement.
{"series": "CHCO* → CH* + CO*, on the clean faces of conductors", "what_changes": "the face", "about": "These values are gathered from the members' own records, and the series may have further members that aren't given here. A pair of members is compared in the methods that have both. The methods disagree on it if two put it in opposite orders, each by more than any stated margin, and it's otherwise too close to tell if one is within that margin. Signs are counted likewise. A percentage is null where the mean size is within the margin. Agreement between methods doesn't show that they're right.", "quantities": [{"quantity": "the reaction's energy, in eV", "methods_and_checks": ["Plane-wave PAW DFT. rev-vdW-DF2 made the structures and vibrations, from starts that learned potentials proposed, and r²SCAN+rVV10, optB88-vdW and RPBE are single points on those structures. optB88-vdW is close kin to rev-vdW-DF2, so their agreement shows little, and RPBE has no dispersion, so it binds large fragments too weakly. A star marks what is adsorbed. Each fragment is alone in its cell on a clean face, where a film that grows is crowded and rough. Energies are electronic, with no zero-point energy unless they say so. Against 9 binding energies of H, O and small molecules on Ru, Rh and Ir, derived from measurements, the mean absolute error was 0.33 eV (29% of the mean size) in rev-vdW-DF2, 0.49 (43%) in r²SCAN+rVV10, 0.33 (29%) in optB88-vdW and 0.29 (25%) in RPBE. In rev-vdW-DF2, all of them were too strong. RPBE's error is mostly that of NH₃ and two alkanes, which it binds too weakly or not at all. In rev-vdW-DF2, 7 differences between them of over 0.2 eV (0.61 on average) were 25% off, and 100% had the right sign. So rev-vdW-DF2 missed our pass mark (0.2 eV and 25%, with differences under 50% off and 85% right in sign). Trends between faces are barely tested. No measured case had a halogen, a precursor or a large ligand, or was on Mo or a compound."], "members": [{"member": "Co(0001)", "rev-vdW-DF2": -0.47, "r²SCAN+rVV10": -0.01, "optB88-vdW": -0.53, "RPBE": -0.51}, {"member": "Ir(100)", "rev-vdW-DF2": -1.29, "r²SCAN+rVV10": -1.47, "optB88-vdW": -1.27, "RPBE": -1.4}, {"member": "Ir(111)", "rev-vdW-DF2": -1.31, "r²SCAN+rVV10": -1.49, "optB88-vdW": -1.3, "RPBE": -1.37}, {"member": "Ir(211)", "rev-vdW-DF2": -1.12, "r²SCAN+rVV10": -1.15, "optB88-vdW": -1.21, "RPBE": -1.58}, {"member": "Mo(110)", "rev-vdW-DF2": -0.22, "r²SCAN+rVV10": -0.32, "optB88-vdW": -0.26, "RPBE": -0.28}, {"member": "Mo(111)", "rev-vdW-DF2": 0.27, "r²SCAN+rVV10": 0.32, "optB88-vdW": 0.22, "RPBE": 0.2}, {"member": "Mo(321)", "rev-vdW-DF2": -0.01, "r²SCAN+rVV10": -0.03, "optB88-vdW": -0.02, "RPBE": -0.04}, {"member": "Ni(111)", "rev-vdW-DF2": -0.83, "r²SCAN+rVV10": -0.58, "optB88-vdW": -0.88, "RPBE": -0.91}, {"member": "Pt(111)", "rev-vdW-DF2": -1.0, "r²SCAN+rVV10": -1.16, "optB88-vdW": -0.95, "RPBE": -0.95}, {"member": "Rh(100)", "rev-vdW-DF2": -1.21, "r²SCAN+rVV10": -1.34, "optB88-vdW": -1.17, "RPBE": -1.23}, {"member": "Rh(111)", "rev-vdW-DF2": -1.19, "r²SCAN+rVV10": -1.33, "optB88-vdW": -1.13, "RPBE": -1.11}, {"member": "Rh(211)", "rev-vdW-DF2": -0.8, "r²SCAN+rVV10": -0.82, "optB88-vdW": -0.8, "RPBE": -1.05}, {"member": "Ru(0001)", "rev-vdW-DF2": -0.89, "r²SCAN+rVV10": -0.95, "optB88-vdW": -0.99, "RPBE": -1.11}, {"member": "Ru(10-11)", "rev-vdW-DF2": -1.21, "r²SCAN+rVV10": -1.23, "optB88-vdW": -1.2, "RPBE": -1.37}, {"member": "Ru(10-15)", "rev-vdW-DF2": -0.79, "r²SCAN+rVV10": -0.86, "optB88-vdW": -0.7, "RPBE": -0.68}, {"member": "RuAl(110)", "rev-vdW-DF2": -1.23, "r²SCAN+rVV10": -1.31, "optB88-vdW": -1.24, "RPBE": -1.5}, {"member": "W(110)", "rev-vdW-DF2": -0.3, "r²SCAN+rVV10": -0.47, "optB88-vdW": -0.31, "RPBE": -0.38}], "agreement": {"margin": 0.05, "all methods but RPBE": {"on_each_member's_sign": {"agree": 15, "disagree": 0, "too_close_to_tell": 2}, "on_each_pair's_order": {"agree": 115, "disagree": 6, "too_close_to_tell": 15}}, "all methods": {"on_each_member's_sign": {"agree": 15, "disagree": 0, "too_close_to_tell": 2}, "on_each_pair's_order": {"agree": 107, "disagree": 16, "too_close_to_tell": 13}}, "r²SCAN+rVV10 against rev-vdW-DF2": {"on_each_member's_sign": {"agree": 15, "disagree": 0, "too_close_to_tell": 2}, "on_each_pair's_order": {"agree": 122, "disagree": 2, "too_close_to_tell": 12}, "mean_difference": -0.0353, "mean_absolute_difference_as_percent_of_the_mean_size": 15.0, "mean_absolute_difference_in_changes_between_members_as_percent_of_their_mean_size": 29.9}, "optB88-vdW against rev-vdW-DF2": {"on_each_member's_sign": {"agree": 16, "disagree": 0, "too_close_to_tell": 1}, "on_each_pair's_order": {"agree": 119, "disagree": 1, "too_close_to_tell": 16}, "mean_difference": -0.00824, "mean_absolute_difference_as_percent_of_the_mean_size": 5.0, "mean_absolute_difference_in_changes_between_members_as_percent_of_their_mean_size": 11.2}, "RPBE against rev-vdW-DF2": {"on_each_member's_sign": {"agree": 16, "disagree": 0, "too_close_to_tell": 1}, "on_each_pair's_order": {"agree": 112, "disagree": 10, "too_close_to_tell": 14}, "mean_difference": -0.0982, "mean_absolute_difference_as_percent_of_the_mean_size": 15.2, "mean_absolute_difference_in_changes_between_members_as_percent_of_their_mean_size": 28.5}}}, {"quantity": "the barrier, as the rise from the reactants to the highest of them, the top and the products, in eV", "methods_and_checks": ["Plane-wave PAW DFT. rev-vdW-DF2 made the structures and vibrations, from starts that learned potentials proposed, and r²SCAN+rVV10, optB88-vdW and RPBE are single points on those structures. optB88-vdW is close kin to rev-vdW-DF2, so their agreement shows little, and RPBE has no dispersion, so it binds large fragments too weakly. A star marks what is adsorbed. Each fragment is alone in its cell on a clean face, where a film that grows is crowded and rough. Energies are electronic, with no zero-point energy unless they say so. Against 15 barriers of small molecules on Ru, Rh, Ir and NiAl, derived from measurements (three are those of functionals that match molecular beams, one of them RPBE), the mean absolute error was 0.41 eV (46% of the mean size) in rev-vdW-DF2, 0.50 (55%) in r²SCAN+rVV10, 0.35 (39%) in optB88-vdW and 0.16 (18%) in RPBE. On average rev-vdW-DF2 put the 7 from the gas 0.56 eV (77%) too low, the 5 splittings on the surface 0.29 eV (31%) too low and the 3 recombinations 0.28 eV (22%) too high. In rev-vdW-DF2, 29 differences between them of over 0.2 eV (0.87 on average) were 58% off, and 86% had the right sign. So rev-vdW-DF2 missed our pass mark (0.2 eV and 25%, with differences under 50% off and 85% right in sign). RPBE met it. Trends between faces are barely tested. No measured case had a halogen, a precursor or a large ligand, or was on Mo or a silicide."], "members": [{"member": "Co(0001)", "rev-vdW-DF2": 0.44, "r²SCAN+rVV10": 0.66, "optB88-vdW": 0.42, "RPBE": 0.37}, {"member": "Ir(100)", "rev-vdW-DF2": 0.5, "r²SCAN+rVV10": 0.51, "optB88-vdW": 0.49, "RPBE": 0.52}, {"member": "Ir(111)", "rev-vdW-DF2": 0.41, "r²SCAN+rVV10": 0.37, "optB88-vdW": 0.44, "RPBE": 0.39}, {"member": "Ir(211)", "rev-vdW-DF2": 0.49, "r²SCAN+rVV10": 0.6, "optB88-vdW": 0.44, "RPBE": 0.08}, {"member": "Mo(110)", "rev-vdW-DF2": 0.77, "r²SCAN+rVV10": 0.77, "optB88-vdW": 0.75, "RPBE": 0.75}, {"member": "Mo(111)", "rev-vdW-DF2": 0.53, "r²SCAN+rVV10": 0.55, "optB88-vdW": 0.51, "RPBE": 0.48}, {"member": "Mo(321)", "note": "On a rigid slab the saddle has no imaginary mode, so its lowest one is left out of the rates.", "rev-vdW-DF2": 0.85, "r²SCAN+rVV10": 0.92, "optB88-vdW": 0.77, "RPBE": 0.8}, {"member": "Ni(111)", "rev-vdW-DF2": 0.31, "r²SCAN+rVV10": 0.49, "optB88-vdW": 0.3, "RPBE": 0.24}, {"member": "Pt(111)", "rev-vdW-DF2": 0.75, "r²SCAN+rVV10": 0.69, "optB88-vdW": 0.79, "RPBE": 0.76}, {"member": "Rh(100)", "rev-vdW-DF2": 0.3, "r²SCAN+rVV10": 0.27, "optB88-vdW": 0.36, "RPBE": 0.3}, {"member": "Rh(111)", "rev-vdW-DF2": 0.24, "r²SCAN+rVV10": 0.2, "optB88-vdW": 0.32, "RPBE": 0.31}, {"member": "Rh(211)", "rev-vdW-DF2": 0.64, "r²SCAN+rVV10": 0.8, "optB88-vdW": 0.64, "RPBE": 0.3}, {"member": "Ru(0001)", "rev-vdW-DF2": 0.36, "r²SCAN+rVV10": 0.43, "optB88-vdW": 0.34, "RPBE": 0.26}, {"member": "Ru(10-11)", "rev-vdW-DF2": 0.44, "r²SCAN+rVV10": 0.53, "optB88-vdW": 0.41, "RPBE": 0.18}, {"member": "Ru(10-15)", "rev-vdW-DF2": 0.59, "r²SCAN+rVV10": 0.68, "optB88-vdW": 0.58, "RPBE": 0.25}, {"member": "RuAl(110)", "rev-vdW-DF2": 0.4, "r²SCAN+rVV10": 0.47, "optB88-vdW": 0.41, "RPBE": 0.19}, {"member": "W(110)", "rev-vdW-DF2": 0.82, "r²SCAN+rVV10": 0.83, "optB88-vdW": 0.79, "RPBE": 0.82}], "agreement": {"margin": 0.05, "all methods but RPBE": {"on_each_member's_sign": {"agree": 17, "disagree": 0}, "on_each_pair's_order": {"agree": 90, "disagree": 6, "too_close_to_tell": 40}}, "all methods": {"on_each_member's_sign": {"agree": 17, "disagree": 0}, "on_each_pair's_order": {"agree": 69, "disagree": 33, "too_close_to_tell": 34}}, "r²SCAN+rVV10 against rev-vdW-DF2": {"on_each_member's_sign": {"agree": 17, "disagree": 0}, "on_each_pair's_order": {"agree": 102, "disagree": 4, "too_close_to_tell": 30}, "mean_difference": 0.0547, "mean_absolute_difference_as_percent_of_the_mean_size": 14.4, "mean_absolute_difference_in_changes_between_members_as_percent_of_their_mean_size": 43.1}, "optB88-vdW against rev-vdW-DF2": {"on_each_member's_sign": {"agree": 17, "disagree": 0}, "on_each_pair's_order": {"agree": 105, "disagree": 0, "too_close_to_tell": 31}, "mean_difference": -0.00471, "mean_absolute_difference_as_percent_of_the_mean_size": 5.9, "mean_absolute_difference_in_changes_between_members_as_percent_of_their_mean_size": 19.9}, "RPBE against rev-vdW-DF2": {"on_each_member's_sign": {"agree": 17, "disagree": 0}, "on_each_pair's_order": {"agree": 83, "disagree": 22, "too_close_to_tell": 31}, "mean_difference": -0.108, "mean_absolute_difference_as_percent_of_the_mean_size": 23.1, "mean_absolute_difference_in_changes_between_members_as_percent_of_their_mean_size": 73.2}}}]}